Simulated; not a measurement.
{"formula": "Na2CoSi4O10", "space_group": "P-1", "property": "magnetic ordering temperature, exchange couplings and magnons", "method": {"name": "r²SCAN+U (U = 2.3 eV on Co) fit to collinear orders' energies, with a classical Monte Carlo", "program": "The DFT code and UppASD 6.0.2", "known_error": "On oxides and fluorides with a U it was mostly too low, and came within a quarter of the measured ordering temperature for 7 of 9 in our first test but only 1 of 11 in a second, where it gave 0.1 to 2 times the measured one, and it was far too high for a ferromagnetic iodide."}, "notes": ["These values belong to the calculated collinear order, which may well not be the real one, and another order would have others.", "The couplings are from the energies of collinear orders, with the relaxed crystal held. 17 runs were made, in cells of up to 68 atoms. The k-meshes have 12 to 24 points.", "The model leaves out anisotropy, which can hold a collinear order against a small gain.", "The Curie–Weiss temperature is much rougher than an ordering temperature, and can have the wrong sign where couplings compete.", "A coupling's neighbours are the number of such pairs that an atom of its first site has, on average.", "With the same couplings, quantum spins S would have mean-field and Curie–Weiss temperatures (S + 1)/S times as large as these classical ones.", "With a U the couplings and magnons may still be too strong. Classical spins order too low, which can hide that in the temperature.", "The remaining notes are on the crystal's structure and ground state.", "In our tests on oxides, the gap in r²SCAN with a U missed measured ones by 0.5 eV on average, and was about as often too wide as too narrow.", "r²SCAN+U can choose the wrong magnetic order, or give one to a crystal that really has none."], "caution": "Some of these results are doubtful; see the notes after them.", "structure": {"cell": {"a": 6.948, "b": 7.682, "c": 9.789, "alpha": 101.34, "beta": 102.72, "gamma": 115.47}, "sites": [["Na", "2i", 0.1602, 0.258, 0.478], ["Na", "2i", 0.2366, 0.7742, 0.9213], ["Co", "2i", 0.2554, 0.1919, 0.0788], ["Si", "2i", 0.1087, 0.8638, 0.2404], ["Si", "2i", 0.262, 0.5637, 0.305], ["Si", "2i", 0.3098, 0.1192, 0.7464], ["Si", "2i", 0.4066, 0.7864, 0.6391], ["O", "2i", 0.0675, 0.8937, 0.0823], ["O", "2i", 0.0741, 0.125, 0.6822], ["O", "2i", 0.0963, 0.6445, 0.2296], ["O", "2i", 0.1549, 0.3265, 0.2268], ["O", "2i", 0.2475, 0.895, 0.6378], ["O", "2i", 0.2854, 0.5996, 0.4808], ["O", "2i", 0.3503, 0.046, 0.3647], ["O", "2i", 0.3869, 0.1427, 0.9162], ["O", "2i", 0.4346, 0.7091, 0.7758], ["O", "2i", 0.4844, 0.2949, 0.6959]], "relaxed_in": "r²SCAN+U (U = 2.3 eV on Co)", "starting_structure": "a calculated one from the Materials Project"}, "values": {"curie_temperature_K": null, "mean_field_temperature_K": null, "curie_weiss_temperature_K": 4.8, "model_keeps_the_order": false, "magnon_bandwidth_meV": null, "mean_spins_with_what_they_induce_μB": {"Co": 3.0}, "chief_couplings": [{"pair": "Co–Co", "distance_Å": 3.24, "neighbours": 1, "J_meV": 1.33}, {"pair": "Co–Co", "distance_Å": 6.95, "neighbours": 2, "J_meV": -0.04}]}, "ground_state": {"method": "r²SCAN+U", "program": "dft", "energy_above_hull_meV_per_atom": 0, "magnetic_order": "ferromagnetic", "kind_of_order_is_decided_in_this_method": false}, "notes_on_the_results": {"notes": ["They are fitted to E = −Σ J e·e over pairs of unit vectors, so a positive J favours parallel spins. There are 6 couplings, out to 7.8 Å, which take in those of longer bonds. Of the couplings, 4 are too small to tell from none, and taken as none. The fit misses the energies by 0.01 meV per spin, where those energies span 1.4 meV per spin. One of the orders lies 0.09 meV per spin below the calculated order.", "All of one atom's couplings add up to: Co +1.25 meV.", "Cooled in UppASD, the model ends in a spiral or canted state, 0.08 meV per spin below this order. That gain is 11.4% of the cooled state's energy. In that state the Co–Co pairs at 6.95 Å that are parallel in this order have a mean cosine of −1.00.", "In a classical Monte Carlo (UppASD) it is disordered even at a twenty-fifth of the 5.4 K of mean field, so no ordering temperature or magnons are given. Its couplings of over a twentieth of the strongest join the spins only into small groups.", "The remaining notes are on the crystal's structure and ground state.", "The magnetic order is undecided, since the lowest states are too close to rank with confidence."]}, "run_times": {"this_property": ["r²SCAN+U single point, 17 runs (spin-polarised): from 16 s (34 atoms, 24 k-points) to 40 s (68 atoms, 12 k-points) on 16 vCPUs (AMD EPYC), summing to 8.1 min.", "UppASD, classical Heisenberg Monte Carlo temperature scan with the model's ground state (2 spins and 3 couplings per cell, supercells of some thousands of spins): 10 s on 16 vCPUs (Intel Xeon).", "Together these used 2.2 vCPU-hours."]}}